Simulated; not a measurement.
{"title": "The resistivity that dilute Zr adds to Au", "method": "Plane-wave PAW DFT in our DFT code, at 570 eV with a Fermi–Dirac smearing of 0.1 eV. In a small cell of 64 sites, r²SCAN relaxed each defect from one or more shaken starts with no symmetry, and the lowest end was searched for lower electronic and magnetic states in each functional but LAK, which is run without spin, and only where r²SCAN finds no moment. A moment that gains under 0.01 eV is dropped. That form, and up to two within 0.2 eV of it, were then relaxed with their symmetry held in a large cell of 216 sites at the crystal's own lattice, which chose between them. The resistivity is that of a lone defect in the infinite metal, to all orders in the large cell's self-consistent potential (on 4×4×4 k-points), and is averaged over its equivalent sites and orientations. One at.% is one defect for each 100 of the crystal's atoms. PBEsol, RPBE and LAK take the same structure, scaled to their own volume of the crystal. It's the cold, dilute limit, with no phonons, clusters or Kondo effect, and with no spin–orbit coupling unless that is named.", "our tests": "In our r²SCAN tests on about ten symmetric defects in six good metals, a denser mesh or a smearing of 0.04 eV changed the resistivity by at most 2%, and a cell of half the size by at most 4% (or 5% for one very weak scatterer). On 28 impurities' places, about twice as many fresh starts of the same kinds found nothing lower by more than about 0.01 eV, but other kinds of start often did. The functionals' spread is no bound on the error. Where H, B, C, N, O, F, P, S, Cl or Ar stands for a host atom, it was also searched from farther off that site. That found a lower form or pair at about one site in five, as their records say. Other guests had that search only in a few roomy hosts. About 600 of the searched sites also had a wider search in VASP, which led to a still lower form or pair at about 4% of them, so some of the rest probably have one too.", "lab check": "This method passed its lab check on elemental metals. The main method differed from the measured residual resistivities of 67 solutes and vacancies, in 12 elemental metals, by 30% on average, where our limit for passing is 35%. The 6 vacancies were off by a factor of 1.6 on average (5 too high), and the 12 solutes in cobalt by a factor of 1.6 on average (11 too low). The worst was a magnetic solute, too low by a factor of 4.9 in r²SCAN, but within a quarter in three other functionals. The main method differed from 6 less certain values, among them Ru's only two, by a factor of 2.3 on average. We found no measurement for Rh, Ir or a compound.", "host": {"formula": "Au", "structure": "fcc", "space group": "Fm-3m (225)", "a, b and c in r²SCAN, Å": [4.124, 4.124, 4.124]}, "defects": [{"defect": "Zr on the Au site", "the added resistivity in the dilute limit, in µΩ·cm per at.%, as a mean over directions": {"r²SCAN": 11.6, "PBEsol": 11.9, "RPBE": 11.6, "LAK": 11.1}, "the methods' range, as % of their mean": 7, "that resistivity from the small cell, in r²SCAN": {"relaxed": 12.2, "with the host's atoms left on their sites": 12.2, "relaxed, with spin–orbit coupling": 12.3}, "the relaxed defect, in r²SCAN": {"nearest atoms' distances from it, Å (and those of their sites in the perfect crystal)": ["12 Au at 2.91 (2.92)"], "largest move of a host atom, Å": 0.02, "swelling of the crystal at a fixed number of sites, Å³, from the stress": 3.8, "Bader charge, e": 1.91}, "search": {"starts": 1}}], "series": ["The resistivity of Zr in place of an atom in conductors for wiring", "The resistivity of foreign atoms on the Au site of Au"], "structures, in r²SCAN": {"crystal": {"primitive vectors, Å": [[0.0, 2.0622, 2.0622], [2.0622, 0.0, 2.0622], [2.0622, 2.0622, 0.0]], "atoms, Å": ["Au 0 0 0"], "supercell, in primitive vectors": [[6, 0, 0], [0, 6, 0], [0, 0, 6]]}, "Zr on the Au site": {"place in the crystal, Å": [0.0, 0.0, 0.0], "nearest atoms, from there": ["Zr 0 0 0", "Au 2.056 2.056 0", "Au -2.056 -2.056 0", "Au 2.056 0 2.056", "Au 0 -2.056 2.056", "Au -2.056 0 -2.056", "Au 0 2.056 -2.056", "Au 0 2.056 2.056", "Au -2.056 0 2.056", "Au -2.056 2.056 0", "Au 0 -2.056 -2.056", "Au 2.056 0 -2.056", "Au 2.056 -2.056 0", "Au 0 0 4.144", "Au 0 4.144 0", "Au -4.144 0 0", "Au 4.144 0 0", "Au 0 -4.144 0", "Au 0 0 -4.144"]}}, "run_times": ["r²SCAN relaxation of the perfect crystal in our DFT code (1 atoms): 6 s on 8 vCPUs (AMD EPYC).", "r²SCAN relaxations from several starts, without symmetry, in our DFT code (64 atoms): 775 s on 16 vCPUs (Intel Xeon).", "r²SCAN search for lower electronic states in our DFT code (64 atoms): 496 s on 16 vCPUs (Intel Xeon 6975P-C).", "PBEsol stresses of the perfect crystal, for its volume, in our DFT code (1 atoms): 8 s on 8 vCPUs (AMD EPYC).", "PBEsol search for lower electronic states in our DFT code (64 atoms): 202 s on 16 vCPUs (Intel Xeon 6975P-C).", "RPBE stresses of the perfect crystal, for its volume, in our DFT code (1 atoms): 7 s on 8 vCPUs (AMD EPYC).", "RPBE search for lower electronic states in our DFT code (64 atoms): 199 s on 16 vCPUs (Intel Xeon 6975P-C).", "r²SCAN relaxation in our DFT code (216 atoms): 187 s on 16 vCPUs (Intel Xeon).", "r²SCAN residual resistivity in our DFT code, in which at least one calculation stopped for want of memory: 774 s on 16 vCPUs (Intel Xeon 6975P-C).", "r²SCAN residual resistivity in our DFT code (216 atoms): 28 s on one H100.", "PBEsol residual resistivity in our DFT code, in which at least one calculation stopped for want of memory: 526 s on 16 vCPUs (Intel Xeon 6975P-C).", "PBEsol residual resistivity in our DFT code (216 atoms): 29 s on one H100.", "RPBE residual resistivity in our DFT code, in which at least one calculation stopped for want of memory: 384 s on 16 vCPUs (Intel Xeon 6975P-C).", "RPBE residual resistivity in our DFT code (216 atoms): 33 s on one H100.", "LAK stresses of the perfect crystal, for its volume, in our DFT code (1 atoms): 8 s on 8 vCPUs (AMD EPYC).", "LAK residual resistivity in our DFT code, in which at least one calculation stopped for want of memory: 191 s on 16 vCPUs (AMD EPYC 9R45).", "LAK residual resistivity in our DFT code (216 atoms): 33 s on one H100.", "r²SCAN residual resistivity in our DFT code, 2 runs (64 atoms): 71 to 83 s each on 16 vCPUs (AMD EPYC 9755, Intel Xeon Platinum 8488C).", "r²SCAN+SOC residual resistivity in our DFT code (64 atoms): 352 s on 16 vCPUs (AMD EPYC).", "r²SCAN single point on the perfect supercell in our DFT code, 2 runs (64 to 216 atoms): 9 to 58 s each on 16 vCPUs (AMD EPYC).", "PBEsol single point on the perfect supercell in our DFT code (216 atoms): 45 s on 16 vCPUs (AMD EPYC).", "RPBE single point on the perfect supercell in our DFT code (216 atoms): 45 s on 16 vCPUs (AMD EPYC).", "r²SCAN stresses of the perfect crystal, for its volume, in our DFT code (1 atoms): 6 s on 8 vCPUs (AMD EPYC)."]}